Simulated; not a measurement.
{"formula": "Ba2BiSb2", "space_group": "Immm", "property": "phonon spectrum", "method": {"name": "harmonic phonons by finite displacements in r²SCAN+rVV10", "program": "Our DFT code for the forces and phonopy 4.13 for the interpolation, with our own scripts for the force constants and sums", "known_error": "In our tests of r²SCAN, 11 of 136 crystals with a measured structure had an imaginary mode, and in 7 crystals whose lowest mode was at 20i to 73i cm⁻¹, VASP's lay within 9 cm⁻¹ of it."}, "notes": ["The force constants are from frozen waves at 12 distinct wavevectors, on a superlattice that is at least 17 Å across.", "The electrons are smeared by 0.15 eV, which weakens any anomaly that comes from the Fermi surface.", "The zone's boundary is listed only where a wave doubles the cell.", "In a metal an imaginary mode can depend on the functional: in our test on a compound without moments, one of about 70i cm⁻¹ in r²SCAN was a real 75 in PBEsol.", "The k-points can move a metal's low modes far: in our tests a denser mesh raised one by half in one metal, and made a large imaginary one real in another.", "The dispersion's lines are in the reciprocal axes of the conventional cell, and run from Γ up to the wave that doubles the primitive cell. A point with * is interpolated, which is least sure for the lowest branches, and can make a real mode imaginary. A mode with * that lies below the lowest calculated one may be the interpolation's own error.", "A negative frequency is an imaginary one.", "Wavevectors q are in the reciprocal axes of the conventional cell.", "The vibrations are calculated without spin–orbit coupling, which can shift them with such heavy atoms."], "caution": "Some of these results are doubtful; see the notes after them.", "structure": {"cell": {"a": 4.771, "b": 7.622, "c": 10.057}, "sites": [["Ba", "4i", 0, 0, 0.2796], ["Bi", "2b", 0, 0.5, 0.5], ["Sb", "4g", 0, 0.2982, 0]], "relaxed_in": "r²SCAN+rVV10", "starting_structure": "a measured one from the Crystallography Open Database"}, "values": {"has_imaginary_modes": true, "most_imaginary_frequency_cm-1": -28, "most_imaginary_at": "q = (1/4, 1/4, 0)", "highest_frequency_cm-1": 127, "optical_frequencies_at_gamma_cm-1": [50, 55, 71, 76, 78, 79, 80, 90, 95, 105, 120, 127], "frequencies_at_zone_boundary_cm-1": {"q = (1/2, 0, 1/2)": [-15, 26, 54, 59, 61, 63, 80, 83, 85, 87, 93, 96, 101, 107, 115], "q = (0, 1/2, 1/2)": [19, 43, 45, 54, 56, 58, 77, 77, 80, 84, 84, 86, 100, 112, 114], "q = (1/2, 1/2, 0)": [29, 51, 56, 59, 60, 62, 73, 79, 86, 86, 96, 103, 110, 112, 117], "q = (0, 0, 1)": [37, 50, 54, 54, 54, 73, 79, 81, 86, 91, 91, 96, 96, 100, 117]}, "dispersion_cm-1": {"(ζ, 0, 0)": {"ζ = 0": [0, 0, 0, 50, 55, 71, 76, 78, 79, 79, 90, 95, 105, 120, 127], "ζ = 1/4*": [-33, 29, 36, 44, 54, 55, 64, 66, 85, 92, 94, 102, 104, 115, 117], "ζ = 1/3*": [-36, 30, 46, 47, 58, 63, 65, 67, 84, 94, 94, 99, 104, 113, 115], "ζ = 1/2": [-11, 28, 53, 56, 61, 69, 78, 79, 81, 90, 93, 93, 106, 111, 112], "ζ = 3/4*": [27, 30, 54, 56, 57, 64, 74, 77, 85, 87, 90, 92, 101, 103, 117], "ζ = 1": [37, 50, 54, 54, 54, 73, 79, 81, 86, 91, 91, 96, 96, 100, 117]}, "(0, ζ, 0)": {"ζ = 0": [0, 0, 0, 50, 55, 71, 76, 78, 79, 79, 90, 95, 105, 120, 127], "ζ = 1/4*": [18, 19, 21, 52, 55, 69, 73, 76, 78, 79, 86, 98, 102, 118, 119], "ζ = 1/2": [32, 36, 37, 55, 58, 65, 70, 74, 75, 80, 89, 97, 101, 105, 114], "ζ = 3/4*": [34, 47, 48, 56, 58, 72, 73, 77, 81, 84, 93, 99, 101, 105, 105], "ζ = 1": [37, 50, 54, 54, 54, 73, 79, 81, 86, 91, 91, 96, 96, 100, 117]}, "(0, 0, ζ)": {"ζ = 0": [0, 0, 0, 50, 55, 71, 76, 78, 79, 79, 90, 95, 105, 120, 127], "ζ = 1/4*": [13, 17, 27, 54, 55, 66, 72, 80, 82, 84, 89, 95, 104, 118, 127], "ζ = 1/2": [25, 33, 50, 55, 59, 63, 68, 80, 82, 88, 90, 96, 101, 114, 124], "ζ = 3/4*": [34, 47, 53, 55, 56, 74, 77, 77, 81, 86, 94, 96, 99, 106, 120], "ζ = 1": [37, 50, 54, 54, 54, 73, 79, 81, 86, 91, 91, 96, 96, 100, 117]}}, "density_of_states": {"bin_width_cm-1": 10, "percent_of_modes": [0, 1, 4, 5, 6, 14, 10, 11, 13, 12, 10, 10, 0], "percent_imaginary": 1.9}, "mean_frequency_cm-1": null, "zero_point_energy_meV_per_atom": null, "vibrational_entropy_J_per_K_mol_atoms": null, "isochoric_heat_capacity_J_per_K_mol_atoms": null}, "ground_state": {"method": "r²SCAN+rVV10", "program": "our DFT code", "energy_above_hull_meV_per_atom": 0, "magnetic_order": "none"}, "notes_on_the_results": {"notes": ["The imaginary modes weren't calculated again with more k-points, although too few can make one where the bands are steep.", "There are imaginary modes at 5 of the 12 wavevectors that were calculated. The lowest calculated mode is 28i cm⁻¹ at q = (1/4, 1/4, 0). It has 49% of its kinetic energy on Sb, 35% on Bi and 15% on Ba. So the crystal, as calculated, would distort at 0 K, unless zero-point motion prevents it. Heat can make such a structure stable, which harmonic phonons can't show.", "The sums over the modes don't count as values, since they need every mode to be real. With every imaginary mode, which is 1.9% of all, taken as a real one of the same size, the sums over the zone give a mean frequency of 74 cm⁻¹, a zero-point energy of 13.8 meV per atom, and at 298 K an entropy of 53.2 and a heat capacity of 24.6 J/(K·mol of atoms)."]}, "run_times": {"this_property": ["Our DFT code, r²SCAN+rVV10 single point, 55 runs: from 17 s (5 atoms, 512 k-points) to 2.0 min (20 atoms, 128 k-points) on 16 vCPUs, summing to 49 min.", "phonopy, phonon spectrum and thermal properties from given force constants (5 atoms): 2 s on 4 vCPUs (Intel Xeon).", "phonopy, phonon density of states from given force constants (5 atoms): 1 s on 4 vCPUs (Intel Xeon).", "phonopy, phonon dispersion from given force constants (5 atoms): 1 s on 4 vCPUs (Intel Xeon).", "Together these used 13 vCPU-hours."]}}